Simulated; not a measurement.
{"material": "amorphous Hf₅₁Mg₃₈Si₁₁ oxide", "family": "amorphous high-κ oxides", "design": {"base": "Hf", "second": "Mg", "second_percent": 38, "third": "Si", "third_percent": 11, "fourth": null, "fourth_percent": 0, "nitrogen": 0}, "nominal_atomic_percent": {"Hf": 19.47, "Mg": 14.5, "O": 61.83, "Si": 4.2}, "method": "One cell of this glass, which learned potentials quenched from the melt and DFT then relaxed. One cell's values scatter about the glass's. Springs kept the hot anions from pairing. So fast a quench leaves more disorder than a real glass has, and the composition may really crystallise or unmix. VASP then calculated the cells in r²SCAN+rVV10 at one k-point, without spin. A cell counts as relaxed if no force is over 0.15 eV/Å. A learned potential proposes how the ions follow a strain or a field, and directions in which it slides are pinned. That can leave one cell's modulus a fifth too high. The moduli are Voigt's averages, an upper bound. Neighbours are counted within 1.32 times the cation's usual distance to its three nearest anions, and their means are over the cations. The mean bond length averages each kind of bond's median. The formation energy is from the elements' crystals and molecules, whose runs had their own cutoff and k-meshes, with no correction. The electrons' responses are plain r²SCAN's. The spectrum is of independent electrons on a finer mesh, with the empty bands raised by HSE06's shift. Tauc's line is fitted where α is 30,000 to 200,000 per cm, and no gap is given where it ends well below the cells' lowest transitions. The index is at 633 nm, from ε∞ in a finite field, with that spectrum's dispersion.", "check_against_measurements": {"summary": "Against measurements on dense films and bulk glasses of oxides and oxynitrides, this method's mean error, and its root-mean-square error in a change, were: density 1% low and 5% (45 cases); Young's modulus 18% low and 21% (29 cases); index 1% high and 3% (34 cases); dielectric constant κ 3% low and 37% (76 cases); Tauc gap 13% low and 23% (31 cases, and 1 with no value). Over amorphous materials of all sorts, they were 1% high and 2% for 50 bond lengths, and 1% high and 13% for 53 coordination numbers. No formation energy or thermal conductivity was compared.", "properties": {"density": {"bar": "met", "least_change_taken_as_resolved": "12%"}, "Young's modulus": {"bar": "missed, with an error in a change of 21% (23% among films), against a bar of 11% and 64% for predicting no change", "least_change_taken_as_resolved": "26%"}, "refractive index": {"bar": "missed, with an error in a change of 4.1% among films, against a bar of 3.5% and 19% for predicting no change", "least_change_taken_as_resolved": "7%"}, "dielectric constant κ": {"bar": "missed, with an error in a change of 37% (45% among films), against a bar of 15% and 90% for predicting no change", "least_change_taken_as_resolved": "57%"}, "Tauc gap": {"bar": "missed, with an error in a change of 23%, against a bar of 9% and 39% for predicting no change", "least_change_taken_as_resolved": "26%"}, "mean bond length": {"bar": "missed, with an error in a change of 2.7% among films, against a bar of 2% and 22% for predicting no change", "least_change_taken_as_resolved": "4%"}, "mean coordination number": {"bar": "missed, with an error in a change of 13% (15% among films), against a bar of 10% and 69% for predicting no change", "least_change_taken_as_resolved": "17%"}}}, "atoms_in_the_cell": {"Hf": 19, "Mg": 14, "O": 62, "Si": 5}, "density_g_per_cm3": 6.681, "youngs_modulus_gpa": 125.392, "mean_coordination": 5.421, "mean_bond_length_angstrom": 2.032, "formation_energy_ev_per_atom": -3.38, "static_dielectric_constant": 13.29, "refractive_index": 1.885, "tauc_gap_ev": 5.765, "bulk_modulus_gpa": 79.888, "shear_modulus_gpa": 50.626, "electronic_dielectric_constant": 3.467, "hse06_gap_between_levels_at_gamma_ev": 5.509, "failures": [], "structure_from_the_learned_potential": {"cubic_cell_side_angstrom": 10.689, "positions_angstrom": {"Hf": [[9.058, 9.715, 9.996], [7.437, 5.49, 8.864], [3.527, 1.188, 5.361], [0.123, 4.186, 1.611], [5.47, 3.38, 3.329], [9.08, 1.323, 2.286], [6.825, 9.232, 2.021], [4.032, 0.033, 8.335], [9.652, 8.826, 3.906], [1.983, 8.497, 6.114], [9.525, 0.419, 6.948], [7.11, 0.604, 4.752], [2.685, 5.31, 3.979], [4.42, 6.712, 8.88], [9.388, 6.945, 1.076], [6.07, 2.251, 7.592], [4.137, 0.506, 2.272], [2.425, 2.228, 10.165], [5.116, 3.616, 0.123]], "Mg": [[0.825, 0.183, 8.892], [1.046, 6.693, 9.534], [1.734, 8.203, 2.9], [2.831, 5.606, 1.054], [6.671, 6.544, 3.587], [8.656, 2.308, 10.026], [8.682, 4.101, 3.644], [6.133, 0.868, 10.535], [9.971, 7.992, 7.67], [5.401, 5.482, 6.214], [3.424, 8.998, 0.017], [6.538, 8.997, 7.654], [8.724, 3.433, 6.709], [1.804, 5.514, 6.835]], "O": [[3.99, 7.974, 5.61], [3.793, 10.13, 4.125], [8.066, 7.671, 2.779], [10.574, 8.223, 2.211], [2.405, 9.673, 1.697], [4.43, 8.795, 8.773], [8.295, 10.198, 3.012], [8.798, 6.305, 7.544], [9.178, 2.902, 1.145], [1.268, 7.412, 7.636], [6.903, 4.677, 3.322], [4.381, 1.793, 9.848], [6.945, 6.542, 5.521], [6.329, 7.066, 8.188], [0.377, 9.873, 7.254], [0.12, 0.32, 2.622], [0.236, 10.515, 0.117], [5.955, 0.124, 3.132], [7.836, 8.535, 0.388], [1.908, 4.303, 2.423], [3.197, 4.034, 10.4], [5.476, 2.061, 1.502], [0.958, 4.917, 8.448], [8.828, 10.249, 5.32], [8.982, 4.822, 5.415], [8.461, 9.361, 8.054], [4.657, 4.511, 1.852], [0.586, 3.269, 10.485], [6.75, 2.765, 9.592], [5.112, 9.951, 0.821], [3.792, 5.681, 7.384], [1.848, 6.628, 5.193], [2.573, 10.678, 9.659], [2.192, 1.372, 1.288], [5.982, 9.7, 5.699], [0.524, 5.908, 0.588], [5.572, 8.217, 3.413], [10.423, 2.922, 3.518], [7.835, 2.153, 3.641], [0.905, 9.035, 4.53], [7.735, 1.583, 6.678], [1.653, 1.507, 4.997], [5.589, 5.35, 9.873], [2.979, 7.075, 10.299], [8.017, 0.524, 0.554], [1.233, 2.189, 8.462], [4.478, 4.669, 4.645], [10.182, 2.232, 6.08], [3.061, 10.268, 6.652], [6.064, 0.28, 8.471], [8.379, 5.717, 10.513], [2.931, 6.76, 2.649], [9.528, 5.422, 2.452], [4.093, 1.861, 7.25], [10.165, 8.021, 9.829], [1.426, 4.077, 5.329], [9.428, 7.525, 5.442], [3.787, 2.03, 3.5], [9.531, 0.824, 8.949], [6.715, 4.174, 7.276], [5.626, 1.97, 5.29], [9.389, 3.536, 8.586]], "Si": [[0.596, 2.726, 4.944], [1.164, 0.054, 1.427], [4.866, 8.959, 4.714], [0.303, 3.54, 8.879], [8.499, 6.275, 5.921]]}}, "structure_relaxed_by_dft": {"cubic_cell_side_angstrom": 10.653, "positions_angstrom": {"Hf": [[9.007, 9.679, 9.952], [7.413, 5.416, 8.839], [3.506, 1.178, 5.355], [0.118, 4.181, 1.595], [5.481, 3.353, 3.334], [9.049, 1.333, 2.297], [6.797, 9.221, 2.004], [4.024, 0.036, 8.327], [9.63, 8.812, 3.877], [1.976, 8.462, 6.093], [9.502, 0.423, 6.92], [7.091, 0.585, 4.743], [2.71, 5.286, 3.963], [4.405, 6.68, 8.853], [9.358, 6.932, 1.074], [6.04, 2.246, 7.534], [4.112, 0.512, 2.27], [2.395, 2.216, 10.133], [5.081, 3.611, 0.143]], "Mg": [[0.815, 0.161, 8.872], [1.048, 6.667, 9.494], [1.744, 8.165, 2.897], [2.795, 5.589, 1.051], [6.649, 6.523, 3.553], [8.608, 2.295, 9.999], [8.661, 4.096, 3.624], [6.102, 0.885, 10.504], [9.939, 7.967, 7.639], [5.394, 5.525, 6.205], [3.418, 8.96, 0.03], [6.499, 8.943, 7.63], [8.671, 3.418, 6.663], [1.798, 5.484, 6.799]], "O": [[3.991, 7.92, 5.596], [3.782, 10.091, 4.11], [8.054, 7.662, 2.765], [10.562, 8.214, 2.179], [2.399, 9.643, 1.699], [4.447, 8.765, 8.755], [8.26, 10.184, 3.003], [8.765, 6.281, 7.532], [9.122, 2.903, 1.146], [1.279, 7.382, 7.62], [6.897, 4.667, 3.261], [4.352, 1.776, 9.847], [6.945, 6.539, 5.475], [6.294, 6.994, 8.114], [0.386, 9.825, 7.225], [0.108, 0.298, 2.655], [0.207, 10.498, 0.136], [5.927, 0.134, 3.127], [7.802, 8.489, 0.381], [1.892, 4.288, 2.425], [3.166, 4.025, 10.369], [5.474, 2.058, 1.506], [0.94, 4.896, 8.406], [8.818, 10.209, 5.294], [8.976, 4.815, 5.39], [8.417, 9.332, 8.013], [4.625, 4.494, 1.87], [0.553, 3.246, 10.437], [6.721, 2.81, 9.552], [5.095, 9.925, 0.813], [3.766, 5.638, 7.368], [1.836, 6.601, 5.159], [2.556, 10.63, 9.648], [2.154, 1.38, 1.3], [5.967, 9.667, 5.683], [0.543, 5.891, 0.578], [5.561, 8.198, 3.39], [10.381, 2.897, 3.494], [7.791, 2.163, 3.644], [0.917, 9.011, 4.509], [7.714, 1.563, 6.645], [1.629, 1.463, 4.965], [5.573, 5.347, 9.865], [2.97, 7.051, 10.27], [7.969, 0.519, 0.557], [1.213, 2.166, 8.42], [4.504, 4.655, 4.646], [10.148, 2.239, 6.061], [3.072, 10.216, 6.636], [6.052, 0.31, 8.449], [8.373, 5.684, 10.477], [2.954, 6.739, 2.636], [9.507, 5.423, 2.452], [4.059, 1.861, 7.242], [10.143, 8.011, 9.787], [1.454, 4.041, 5.297], [9.432, 7.521, 5.439], [3.774, 2.031, 3.499], [9.488, 0.826, 8.919], [6.704, 4.155, 7.214], [5.602, 1.954, 5.288], [9.32, 3.528, 8.547]], "Si": [[0.599, 2.706, 4.916], [1.145, 0.047, 1.445], [4.851, 8.921, 4.696], [0.278, 3.521, 8.829], [8.491, 6.271, 5.903]]}}, "run_times": ["melt and quench on the learned potential PET-MAD-S 1.6 (with VASP's single points, to correct its pressure), 6 runs (97 to 102 atoms): 5,229 to 5,907 s each on 4 vCPUs (AMD EPYC).", "r²SCAN+rVV10 relaxation in VASP, 6 runs (97 to 102 atoms): 261 to 494 s each on 16 vCPUs (AMD EPYC, Intel Xeon).", "r²SCAN response to a field in VASP, 4 runs (97 to 102 atoms): 828 to 1,333 s each on 16 vCPUs (AMD EPYC, Intel Xeon).", "r²SCAN+rVV10 force constants in VASP, 4 runs (97 to 102 atoms): 527 to 704 s each on 16 vCPUs (AMD EPYC, Intel Xeon).", "r²SCAN+rVV10 elastic constants in VASP, 6 runs (97 to 102 atoms): 849 to 1,782 s each on 16 vCPUs (AMD EPYC).", "HSE06 levels in VASP, 4 runs (97 to 102 atoms): 130 to 245 s each on 16 vCPUs (AMD EPYC, Intel Xeon).", "r²SCAN optical spectrum in VASP, 4 runs (97 to 102 atoms): 472 to 770 s each on 16 vCPUs (AMD EPYC)."]}